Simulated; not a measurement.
{"material": "amorphous In₁₁Se₈₉", "family": "infrared chalcogenide glasses", "design": {"base": "Se", "second": "In", "second_percent": 11, "third": null, "third_percent": 0, "fourth": null, "fourth_percent": 0}, "nominal_atomic_percent": {"In": 11.0, "Se": 89.0}, "method": "One cell of this glass. A learned potential (a NEP) made a melt of about 100 atoms at 1400 K. The DFT code then cooled it on r²SCAN+rVV10's own forces, from 1200 to 300 K at 14 K/ps under 0.3 GPa, at Γ, with large-core PAW datasets, a cutoff of 300 eV, a smearing of 0.15 eV, steps of 10 fs and a loose convergence of the electrons. It then relaxed the atoms and the volume at 0 K, with its usual datasets. One cell's values scatter about the glass's. The load was chosen to bring six trial glasses near their measured densities when a learned potential cooled them. So fast a quench leaves more disorder than a real glass has, and the composition may really crystallise or unmix. The DFT code calculated the cells in r²SCAN+rVV10 at Γ, without spin. A cell counts as relaxed if no force is over 0.15 eV/Å. A learned potential proposes how the ions follow a strain or a field, and directions in which it slides are pinned. That can leave one cell's modulus a fifth too high. The moduli are Voigt's averages, an upper bound. Neighbours are counted within 0.4 Å of the sum of their covalent radii but not across four-membered rings, and their means are over the atoms. The mean bond length averages each kind of bond's median. The formation energy is from the elements' crystals, in the same build and at the same cutoff but on their own k-meshes, with no correction. The electrons' responses are plain r²SCAN's. ε∞ and the Born charges are by perturbation theory, on a shifted 2×2×2 mesh. The spectrum is the DFT code's, of independent electrons on a 2×2×2 mesh, with the empty bands raised by HSE06's shift. Tauc's line is fitted where α is 100,000 to 400,000 per cm. The index is at 1550 nm, from that spectrum alone. The index leaves out the defects' absorption, below the Tauc gap or under 0.25 eV in r²SCAN. From that cut up to the foot of the range of Tauc's fit, or to 0.2 eV above the cut if that is higher, ε₂ is capped by a curve of Tauc's form, (1 − cut/E)², which is scaled to meet the spectrum there, so that ε₂ falls to zero with no step. That shape is a choice. The cut, and the share of ε₂ that the cap keeps, are the whole glass's. A nearly gapless cell's index can be a fifth from the others'. In plain r²SCAN this cell's gap is 1.05 eV at Γ, but 0.98 eV on the spectrum's mesh, so a gap at Γ overstates its band gap.", "check_against_measurements": "None of these values has been checked against measurements.", "atoms_in_the_cell": {"In": 10, "Se": 88}, "density_g_per_cm3": 4.54, "youngs_modulus_gpa": null, "mean_coordination": 2.367, "mean_bond_length_angstrom": 2.47, "formation_energy_ev_per_atom": -0.062, "static_dielectric_constant": 11.579, "refractive_index": 2.749, "tauc_gap_ev": 1.378, "bulk_modulus_gpa": null, "shear_modulus_gpa": null, "electronic_dielectric_constant": 7.832, "hse06_gap_between_levels_at_gamma_ev": 1.519, "failures": [], "structure_relaxed_by_dft": {"cubic_cell_side_angstrom": 14.361, "positions_angstrom": {"In": [[11.092, 2.708, 13.974], [11.755, 6.643, 13.11], [11.638, 8.742, 10.014], [5.91, 4.082, 5.822], [5.412, 1.607, 8.253], [9.431, 2.198, 7.053], [2.229, 4.019, 6.854], [0.518, 8.553, 12.365], [12.132, 11.391, 12.607], [9.229, 3.72, 3.356]], "Se": [[7.589, 10.633, 13.681], [11.126, 10.993, 8.972], [7.624, 12.198, 5.77], [7.031, 5.032, 3.755], [0.413, 14.045, 0.597], [8.182, 8.613, 7.949], [11.147, 0.329, 10.404], [0.819, 10.813, 7.398], [14.181, 14.359, 2.814], [13.921, 10.296, 1.744], [6.008, 2.896, 11.436], [5.454, 5.183, 11.631], [0.934, 8.552, 6.851], [4.004, 6.048, 6.389], [11.389, 4.819, 5.735], [0.856, 5.198, 13.743], [6.409, 10.239, 6.16], [3.774, 1.31, 14.066], [4.206, 7.131, 13.859], [7.1, 13.922, 14.225], [10.841, 9.156, 12.58], [8.509, 0.64, 1.348], [7.496, 14.324, 10.758], [7.434, 12.577, 3.485], [13.087, 7.782, 7.211], [7.728, 10.467, 11.35], [0.225, 11.724, 5.285], [6.02, 6.568, 9.754], [2.155, 7.361, 2.768], [10.605, 13.056, 13.797], [6.48, 8.909, 3.267], [2.37, 6.501, 12.455], [9.419, 11.578, 2.629], [8.827, 6.907, 11.381], [1.439, 11.936, 11.222], [9.904, 5.941, 0.603], [12.368, 13.854, 6.635], [2.979, 3.753, 2.221], [3.414, 13.166, 4.037], [0.101, 10.805, 13.832], [5.019, 14.132, 0.962], [1.943, 9.769, 10.508], [11.092, 12.626, 3.879], [11.206, 4.227, 11.777], [13.882, 6.931, 0.297], [9.191, 1.603, 10.584], [11.289, 5.011, 2.313], [11.925, 0.401, 12.815], [6.928, 13.843, 8.517], [4.118, 1.921, 10.456], [7.94, 7.008, 6.126], [4.189, 10.43, 1.52], [0.726, 4.664, 4.803], [4.032, 13.101, 6.399], [11.824, 9.102, 1.995], [8.358, 8.528, 0.163], [4.089, 7.084, 8.58], [7.261, 3.512, 7.967], [4.195, 10.924, 6.976], [3.286, 12.456, 12.622], [14.215, 3.15, 9.922], [13.384, 7.017, 10.817], [5.515, 10.363, 10.609], [9.689, 7.083, 9.116], [11.864, 0.319, 2.936], [11.735, 9.065, 5.831], [4.388, 3.469, 0.277], [8.836, 4.617, 11.642], [13.061, 3.491, 4.695], [8.537, 8.359, 4.304], [2.868, 8.792, 0.8], [4.038, 2.181, 6.037], [1.658, 4.531, 9.331], [13.248, 3.114, 0.972], [11.208, 3.913, 7.874], [6.601, 7.504, 1.345], [9.095, 1.527, 4.606], [0.521, 1.91, 14.091], [4.809, 12.608, 10.843], [2.088, 11.262, 3.931], [12.935, 11.95, 10.189], [3.819, 5.772, 3.047], [1.248, 0.166, 8.432], [10.33, 14.166, 7.805], [0.667, 1.085, 10.599], [12.123, 7.736, 3.821], [8.691, 2.909, 0.623], [14.035, 1.115, 7.016]]}}, "notes_on_the_results": {"why_null": "Values of youngs_modulus_gpa, bulk_modulus_gpa and shear_modulus_gpa that aren't known to be sound are left out."}, "run_times": ["melt and quench on a learned NEP in LAMMPS, and an anneal on PET-MAD-S 1.6, of which only 4 hot melts are used here, 6 runs (97 to 104 atoms): 1,015 to 1,123 s each on 4 vCPUs (AMD EPYC).", "r²SCAN+rVV10 dynamics in the DFT code, for one of a quench's four stages, 16 runs (97 to 104 atoms): 1,885 to 5,793 s each on 16 vCPUs (AMD EPYC, Intel Xeon).", "r²SCAN+rVV10 relaxation, 4 runs (97 to 104 atoms): 163 to 659 s each on 8 vCPUs (AMD EPYC, Intel Xeon).", "r²SCAN+rVV10 elastic constants in the DFT code, with the ions' moves proposed by the learned potential PET-MAD-S 1.6, 3 runs (97 to 104 atoms): 253 to 409 s each on 16 vCPUs (AMD EPYC, Intel Xeon).", "r²SCAN optical spectrum and HSE06 levels in the DFT code, 4 runs (97 to 104 atoms): 118 to 320 s each on 16 vCPUs (AMD EPYC, Intel Xeon).", "elastic constants in the DFT code, with no result: 138 s on 16 vCPUs (AMD EPYC).", "r²SCAN response to a field in the DFT code, 4 runs (97 to 104 atoms): 650 to 1,196 s each on 16 vCPUs (Intel Xeon).", "r²SCAN+rVV10 force constants in the DFT code, along moves proposed by the learned potential PET-MAD-S 1.6, 3 runs (97 to 104 atoms): 95 to 265 s each on 16 vCPUs (AMD EPYC, Intel Xeon).", "r²SCAN+rVV10 force constants in the DFT code, with no result: 146 s on 16 vCPUs (AMD EPYC)."]}